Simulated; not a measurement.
{"formula": "Ag2SbTeS4", "space_group": "C2/c", "property": "relaxed structure and formation energy", "method": {"name": "r²SCAN", "program": "dft", "known_error": "On compounds other than oxides and halides in our tests, it missed measured formation enthalpies by 0.06 eV per atom and volumes by 1.6% on average. Its competing phases and elements may have used any of our builds. Put on one zero, their energies agreed within 0.13 meV per atom in nine of ten, but about one magnetic run in fifty ended in another state."}, "notes": ["The values with spin–orbit coupling rest on a further run, with no atom moved. All the others leave it out.", "The hull is built from a list of measured and predicted phases of these elements, in the same method. Most of those were relaxed by a learned potential and then loosely by DFT, which in a few left the potential's cell as it was.", "In our tests the cohesive energies of 22 transition metals missed by 0.4 eV per atom on average, and a compound carries its elements' errors in proportion.", "The states at the Fermi level are averaged over about 0.1 eV.", "A label such as Ag1 counts that element's sites, in the structure's order.", "The formation energy is relative to fcc Ag, rhombohedral Sb, trigonal Te and orthorhombic S₈.", "Our list of phases has no other structure of this formula, so none was compared."], "structure": {"cell": {"a": 11.023, "b": 10.783, "c": 7.893, "beta": 131.93}, "sites": [["Ag", "4a", 0, 0, 0], ["Ag", "4c", 0.25, 0.25, 0], ["Sb", "4b", 0, 0.5, 0], ["Te", "4d", 0.25, 0.25, 0.5], ["S", "8f", 0.0444, 0.2456, 0.5684], ["S", "8f", 0.2384, 0.4969, 0.4721]], "relaxed_in": "r²SCAN", "before_relaxation": {"source": "a calculated one from the Alexandria database", "space_group": "C2/c", "cell": {"a": 11.224, "b": 10.847, "c": 7.832, "beta": 132.2}, "sites": [["Ag", "4a", 0, 0, 0], ["Ag", "4c", 0.25, 0.25, 0], ["Sb", "4b", 0, 0.5, 0], ["Te", "4d", 0.25, 0.25, 0.5], ["S", "8f", 0.0415, 0.2447, 0.5577], ["S", "8f", 0.2384, 0.4974, 0.478]]}}, "values": {"formation_energy_eV_per_atom": -0.05, "energy_above_hull_meV_per_atom": 116, "cohesive_energy_eV_per_atom": 2.85, "band_gap_eV": 0.0, "states_at_fermi_level_per_eV_per_atom": 0.37, "unenhanced_sommerfeld_coefficient_mJ_per_K2_per_mol_of_atoms": 0.88, "density_g_per_cm3": 5.65, "volume_Å3_per_atom": 21.81, "magnetic_order": "none", "formation_energy_with_spin_orbit_eV_per_atom": -0.044, "band_gap_with_spin_orbit_eV": 0.0, "states_at_fermi_level_with_spin_orbit_per_eV_per_atom": 0.38, "dimensions_of_bonding": 3, "is_polar": false, "nearest_neighbours_Å": {"Ag–S": 2.53, "Te–S": 2.66, "Sb–S": 2.78}, "neighbours": {"Ag1": "6 S (2 at 2.68, 2 at 2.74 and 2 at 3.10 Å) [AgS₆ octahedron, uneven bonds, angles 82 to 98°]", "Ag2": "6 S (2 at 2.53, 2 at 2.73 and 2 at 2.91 Å) [AgS₆ octahedron, uneven bonds, angles 82 to 98°]", "Sb": "6 S at 2.78 Å [SbS₆ octahedron, angles 82 to 98°]", "Te": "4 S (2 at 2.66 and 2 at 2.67 Å) [TeS₄ square]", "S1": "3 Ag (1 at 2.53, 1 at 2.68 and 1 at 2.91 Å), 1 Te at 2.66 Å and 1 Sb at 2.78 Å", "S2": "1 Te at 2.67 Å, 3 Ag (1 at 2.73, 1 at 2.74 and 1 at 3.10 Å) and 2 Sb at 2.78 Å"}, "shortest_distances_of_other_pairs_Å": {"Ag–Ag": 3.85, "Ag–Sb": 3.85, "Sb–Sb": 3.95}, "lowest_mixture_of_other_formulas": [{"formula": "AgSbS2", "space_group": "C2/c", "share_of_atoms": 0.5, "formation_energy_eV_per_atom": -0.264, "structure_is_from": "the Materials Project"}, {"formula": "Ag2TeS3", "space_group": "Cc", "share_of_atoms": 0.375, "formation_energy_eV_per_atom": -0.09, "structure_is_from": "the Materials Project"}, {"formula": "S", "share_of_atoms": 0.062}, {"formula": "Te", "share_of_atoms": 0.062}], "energy_above_that_mixture_meV_per_atom": 116}, "notes_on_the_results": {"notes": ["DFT reaches this structure both by itself and after a learned potential has taken the relaxation's first steps. No distortion of lower symmetry was looked for, except any that an order of spins or orbitals brings, so the crystal may be unstable against one.", "Through its 6 S, Ag1 shares edges with 6 Ag, 2 Sb and 2 Te, and corners with 6 Sb and 2 Te. Through its 6 S, Ag2 shares edges with 6 Ag and 4 Sb, and corners with 6 Te. Through its 6 S, Sb shares edges with 6 Ag, 2 Sb and 2 Te, and corners with 6 Ag and 2 Te. Through its 4 S, Te shares edges with 2 Ag and 2 Sb, and corners with 8 Ag and 2 Sb.", "No lower state came from starting with parallel or opposed spins."]}, "run_times": {"relaxation_and_ground_state": ["The learned potential PET-MAD, first guess at the structure, which DFT may not use (16 atoms): 10 s on 4 vCPUs (AMD EPYC).", "r²SCAN single point, 2 runs (16 atoms, 3×3×3 k-mesh, spin-polarised): 19 to 22 s each on 4 vCPUs (AMD EPYC).", "r²SCAN single point, 10 runs: from 9 s (16 atoms, 120 k-points, light settings) to 55 s (32 atoms, 64 k-points, spin-polarised, light settings) on 16 vCPUs (AMD EPYC), summing to 3.9 min.", "r²SCAN relaxation, 3 runs (16 atoms): from 13 s (48 k-points, spin-polarised, 5 steps) to 25 s (5×5×5 k-mesh, 7 steps) on 16 vCPUs (AMD EPYC), summing to 53 s.", "r²SCAN single point with band energies (16 atoms, 5×5×5 k-mesh, bands at 168 k-points): 18 s on 16 vCPUs (AMD EPYC).", "r²SCAN single point with density of states (16 atoms, 60 k-points, 480-point k-mesh for the density of states): 16 s on 16 vCPUs (AMD EPYC).", "r²SCAN+SOC single point with density of states (16 atoms, 60 k-points, 480-point k-mesh for the density of states): 54 s on 16 vCPUs (AMD EPYC).", "Together these used 1.7 vCPU-hours."]}}